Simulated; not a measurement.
{"formula": "CaAg3Ge2", "space_group": "Immm", "property": "electric field gradients and quadrupole couplings", "method": {"name": "r²SCAN", "program": "dft", "known_error": "In our tests on 74 crystals, 83 quadrupole couplings of various elements lay typically 10% from the measured ones, and within 25% four times in five, though small ones can be far off."}, "notes": ["The gradients are for atoms at rest. Vzz is the tensor's principal value of largest size. A coupling is the size of eQVzz/h, for the isotope's tabulated quadrupole moment Q (Stone, IAEA, INDC(NDS)-0833, 2021). A site's number counts its element's sites in the structure's order."], "caution": "Some of these results are doubtful; see the notes after them.", "values": {"sites": {"Ca": {"Vzz_1e21_V_per_m2": -0.97, "asymmetry": 0.6, "Vzz_axis": "along c", "isotope": "43Ca", "quadrupole_coupling_size_MHz": 0.953, "highest_NQR_line_MHz": 0.196}, "Ag1": {"Vzz_1e21_V_per_m2": 4.51, "asymmetry": 0.34}, "Ag2": {"Vzz_1e21_V_per_m2": -2.12, "asymmetry": 0.8}, "Ge1": {"Vzz_1e21_V_per_m2": -3.36, "asymmetry": 0.86, "isotope": "73Ge", "quadrupole_coupling_size_MHz": 15.9, "highest_NQR_line_MHz": 2.49}, "Ge2": {"Vzz_1e21_V_per_m2": -7.32, "asymmetry": 0.74, "isotope": "73Ge", "quadrupole_coupling_size_MHz": 34.7, "highest_NQR_line_MHz": 5.52}}}, "structure": {"cell": {"a": 4.423, "b": 7.903, "c": 13.667}, "sites": [["Ca", "4i", 0, 0, 0.1353], ["Ag", "4g", 0, 0.3293, 0], ["Ag", "8l", 0, 0.199, 0.3257], ["Ge", "4h", 0, 0.3453, 0.5], ["Ge", "4j", 0.5, 0, 0.3132]], "relaxed_in": "r²SCAN", "starting_structure": "a calculated one from the Alexandria database"}, "ground_state": {"method": "r²SCAN", "program": "dft", "energy_above_hull_meV_per_atom": 127, "magnetic_order": "none"}, "notes_on_the_results": {"notes": ["At Ag1, Ag2, Ge1 and Ge2, a coarser mesh of k-points may change the gradient by up to a quarter, or by 0.04 × 10²¹ V/m² where it is small.", "Where the asymmetry is near 1, Vzz's sign and axis say little."]}, "run_times": {"this_property": ["r²SCAN single point with electric field gradients, 2 runs (12 atoms): 10 s (432 k-points) and 21 s (960 k-points) on 16 vCPUs (Intel Xeon)."]}}